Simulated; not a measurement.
{"material": "amorphous SiO₂/largely crystalline HfO₂ with an oxide layer of 75% Sn and 25% Lu", "family": "dipole layers between amorphous silica and largely crystalline hafnia", "design": {"dopant": "Lu", "codopant": "Sn", "share": 75}, "added_cations_1e14_per_cm2": {"Lu": 1.81, "Sn": 5.44}, "method": "Learned potentials made this structure. NEP89 quenched the two films, and PET-MAD relaxed them, and then, with every mass set to 25 u, melted the middle of the stack at 5000 K, held it at 3200 K for 4.5 ps, cooled it to 1400 K in 9 ps and then to 100 K, and relaxed it. r²SCAN at 500 eV (PAW, Γ point, dipole correction) then relaxed it for up to 12 steps, towards 0.12 eV/Å. Atoms tagged 0 stayed where the potentials put them, and those tagged 2 moved as one body. The undoped stacks' and crystalline oxides' values were calculated beforehand in the DFT code, with the same PAW files. A threshold shift is the vacuum step of a blank, which is the same stack with a layer of HfO₂, less this stack's.", "check_against_measurements": "This method missed its check: for six elements, differences between mean shifts were 0.32 V off, where 0.25 was allowed and predicting no change gives 0.44. That supports a large change's direction, and not its size. The other quantities are unchecked. No measured shift was compared for Lu. No measured shift was compared for Sn.", "limits": "There is no silicon channel, gate metal or fixed charge, and the layer was put at the interface by hand. The potentials have no explicit long-range electrostatics. PET-MAD's energies favour large dipoles more than r²SCAN's do, so it probably exaggerates differences between layers. The slab's free faces can set its gap. The melt's height is fixed by an assumed volume for each oxide, which the added thickness mostly repeats.", "note": "This is one small glass. Its step scatters from glass to glass by 0.6 to 1.2 V, depending on the layer, so only the mean of many is a prediction. A state's shares are as the DFT code divides it among the atoms, and another division would give other shares.", "zero_of_the_shifts": "The blank only adds HfO₂ to HfO₂, which should shift nothing, yet its vacuum step lies 0.26 ± 0.05 V from that of the stack with no layer, for an unknown cause. So the zero of these shifts is unsure by about that much, and those from the blank were mostly more negative than the measured ones. This layer's mean shift is negative from the blank and positive from the stack with no layer, so the calculation doesn't show which way it moves a threshold.", "threshold_shift_of_all_cells_V": {"mean": -0.09, "standard_error": 0.071, "cells": 122, "mean_from_the_stack_with_no_layer": 0.162}, "r2SCAN": {"vacuum_step_hafnia_less_silica_eV": -3.039, "slab_gap_eV": 2.589, "highest_filled_state_shares": {"O": 0.87, "Si": 0.04, "Hf": 0.0, "Sn": 0.0, "Lu": 0.09}, "lowest_empty_state_shares": {"O": 0.57, "Si": 0.02, "Hf": 0.11, "Sn": 0.28, "Lu": 0.02}, "threshold_shift_V": 0.654, "largest_force_left_eV_per_angstrom": 0.715, "dopants": {"Lu": {"effective_coordination_number": 4.68, "oxygen_bond_angstrom": 2.193, "share_of_its_oxygens_on_Si": 0.55, "share_of_its_oxygens_on_Hf": 0.27}, "Sn": {"effective_coordination_number": 5.41, "oxygen_bond_angstrom": 2.046, "share_of_its_oxygens_on_Si": 0.42, "share_of_its_oxygens_on_Hf": 0.46}}, "Si_O_Si_bridges": 40, "oxygens_on_one_Si": 16, "O_O_bonds": 0}, "structure_from_the_learned_potentials": {"cell_angstrom": [10.5, 10.5, 29.0], "elements": "O Si Si Si O O O Si O O O Si Si O Si O Si Si Si O Si O O Si O O O Si Si O O O O O Si O O Si O O Si O O O O Si O O Si O O O O Si O Si O O O Si Si O O Si O O O O O O O O Hf O O Hf O O O O Hf O O Hf Hf O Hf O O O Hf O Hf O O O O O Hf O Hf O O O Hf O O Hf O O Hf Hf O O Hf O O O O Hf Hf O O O O Hf O Hf O O Hf O O O Hf O O O Hf O Hf O O Hf Sn O Sn O Lu O O O O Lu O O O Sn O O Sn Sn O Sn O O O", "tags": "11100011111001000110111001011001110001011000001100101011000001110010000121212211121221122211111221212111221211112122221122111122221211222222112111111111111111111111111", "positions_angstrom": [[4.816, 2.755, 12.306], [3.805, 2.689, 11.031], [6.44, 7.32, 9.072], [1.159, 3.825, 5.842], [6.919, 7.622, 5.857], [6.469, 1.469, 6.079], [1.186, 4.199, 13.686], [1.106, 2.86, 12.719], [7.447, 4.75, 16.261], [7.28, 0.232, 10.934], [7.687, 7.355, 12.342], [8.874, 3.632, 6.167], [10.361, 4.846, 8.342], [6.692, 3.154, 14.208], [3.841, 4.795, 5.645], [1.033, 4.197, 7.428], [7.846, 0.888, 6.756], [8.169, 1.026, 9.896], [3.301, 10.307, 10.032], [4.77, 3.497, 5.246], [9.253, 3.607, 10.917], [9.778, 0.71, 9.986], [2.87, 10.391, 15.59], [8.081, 8.376, 6.741], [1.217, 0.791, 8.078], [10.27, 4.193, 9.791], [1.856, 8.238, 7.259], [4.355, 0.306, 15.169], [0.478, 10.47, 9.254], [8.982, 2.022, 6.46], [10.392, 9.069, 8.711], [6.056, 5.29, 12.39], [5.684, 8.293, 10.044], [8.562, 4.852, 11.699], [2.26, 1.358, 6.976], [3.602, 4.779, 7.245], [3.718, 9.927, 8.469], [7.661, 3.304, 15.513], [2.317, 4.683, 5.053], [8.15, 2.642, 10.235], [5.1, 3.054, 13.887], [7.567, 8.204, 8.301], [1.594, 2.268, 5.827], [10.159, 4.002, 5.216], [4.715, 6.122, 5.324], [6.066, 3.047, 6.13], [2.304, 2.839, 11.636], [3.797, 9.485, 11.339], [0.318, 7.854, 7.735], [0.245, 6.421, 8.508], [1.697, 10.223, 10.284], [8.157, 9.908, 6.2], [4.503, 1.893, 14.858], [4.162, 3.597, 8.187], [10.189, 2.805, 11.957], [7.303, 5.865, 11.579], [7.372, 3.883, 5.605], [3.384, 2.216, 7.788], [7.768, 0.681, 8.342], [3.17, 9.232, 7.092], [5.41, 7.195, 6.334], [4.051, 3.774, 9.812], [7.121, 6.143, 9.996], [7.756, 7.732, 13.936], [5.585, 6.609, 7.849], [2.811, 0.039, 6.199], [3.958, 1.263, 10.298], [9.612, 7.793, 6.614], [8.996, 4.578, 7.49], [4.389, 8.449, 6.402], [5.712, 3.369, 7.701], [4.78, 7.644, 12.619], [4.275, 0.007, 23.518], [5.441, 10.36, 16.312], [5.747, 0.008, 22.133], [3.15, 0.014, 19.871], [2.982, 8.764, 23.89], [8.267, 7.006, 21.939], [0.9, 1.781, 16.49], [4.407, 9.039, 19.431], [0.61, 1.768, 18.557], [8.27, 3.507, 21.94], [9.666, 1.724, 20.095], [4.275, 3.508, 23.521], [6.859, 5.26, 22.425], [1.785, 7.023, 18.318], [0.665, 5.196, 18.461], [5.742, 7.008, 22.131], [0.176, 1.757, 23.941], [0.175, 8.759, 23.944], [7.633, 10.363, 15.89], [9.746, 5.291, 20.032], [8.645, 3.512, 19.884], [9.93, 3.483, 18.251], [1.904, 5.281, 20.212], [3.022, 0.008, 21.933], [5.423, 8.756, 23.946], [1.922, 8.726, 20.267], [9.527, 3.507, 23.522], [7.234, 1.98, 16.461], [1.608, 5.262, 22.419], [7.127, 1.742, 20.211], [4.336, 4.389, 14.424], [7.172, 5.322, 20.371], [1.612, 1.759, 22.418], [0.491, 7.011, 22.128], [7.571, 8.559, 16.792], [6.862, 1.758, 22.426], [4.354, 5.24, 20.17], [1.912, 1.798, 20.278], [6.073, 8.584, 18.355], [8.577, 6.928, 19.843], [5.747, 3.508, 22.134], [7.09, 8.626, 20.119], [1.611, 8.76, 22.417], [0.496, 0.009, 22.128], [0.174, 5.259, 23.944], [5.42, 5.259, 23.947], [3.09, 7.065, 14.473], [6.12, 1.954, 18.377], [9.525, 7.008, 23.521], [8.273, 0.002, 21.941], [9.679, 6.789, 17.894], [9.848, 0.061, 18.231], [7.193, 3.642, 18.54], [8.519, 0.011, 19.775], [3.02, 3.51, 21.937], [9.53, 0.005, 23.52], [8.233, 5.26, 23.895], [8.236, 1.76, 23.896], [0.637, 8.844, 18.414], [2.98, 5.264, 23.89], [7.038, 0.039, 18.3], [9.165, 3.21, 15.013], [6.86, 8.758, 22.424], [3.015, 7.017, 21.935], [0.494, 3.51, 22.129], [2.983, 1.761, 23.89], [4.272, 7.01, 23.519], [5.424, 1.758, 23.947], [3.214, 7.004, 19.752], [4.41, 1.547, 19.491], [8.233, 8.757, 23.897], [3.292, 3.476, 19.756], [4.92, 6.14, 13.834], [1.135, 1.701, 13.884], [8.183, 6.589, 16.465], [4.738, 6.906, 18.266], [6.037, 9.323, 11.782], [4.738, 3.602, 18.187], [1.929, 3.52, 18.329], [9.434, 0.125, 15.319], [9.648, 8.671, 19.883], [1.04, 7.116, 15.148], [0.748, 8.782, 16.394], [4.655, 10.045, 13.747], [7.171, 6.681, 18.278], [0.919, 0.06, 15.188], [0.748, 5.202, 16.307], [6.626, 6.866, 14.804], [5.82, 5.2, 18.781], [0.559, 3.406, 15.407], [9.14, 7.186, 14.725], [3.202, 8.759, 13.19], [1.298, 9.005, 13.749], [7.394, 9.303, 14.063], [1.863, 0.004, 18.368]]}, "structure_after_r2SCAN": {"cell_angstrom": [10.5, 10.5, 29.0], "elements": "O Si Si Si O O O Si O O O Si Si O Si O Si Si Si O Si O O Si O O O Si Si O O O O O Si O O Si O O Si O O O O Si O O Si O O O O Si O Si O O O Si Si O O Si O O O O O O O O Hf O O Hf O O O O Hf O O Hf Hf O Hf O O O Hf O Hf O O O O O Hf O Hf O O O Hf O O Hf O O Hf Hf O O Hf O O O O Hf Hf O O O O Hf O Hf O O Hf O O O Hf O O O Hf O Hf O O Hf Sn O Sn O Lu O O O O Lu O O O Sn O O Sn Sn O Sn O O O", "tags": "11100011111001000110111001011001110001011000001100101011000001110010000121212211121221122211111221212111221211112122221122111122221211222222112111111111111111111111111", "positions_angstrom": [[4.612, 2.86, 12.343], [3.797, 2.591, 10.964], [6.502, 7.239, 9.035], [1.159, 3.825, 5.842], [6.919, 7.622, 5.857], [6.469, 1.469, 6.079], [1.35, 3.926, 13.454], [1.104, 2.635, 12.449], [7.564, 4.455, 16.07], [7.392, 0.278, 10.95], [7.806, 7.228, 12.086], [8.874, 3.632, 6.167], [10.361, 4.846, 8.342], [6.677, 2.913, 14.04], [3.841, 4.795, 5.645], [1.033, 4.197, 7.428], [7.846, 0.888, 6.756], [8.219, 1.05, 9.85], [3.325, 10.227, 10.038], [4.77, 3.497, 5.246], [9.227, 3.574, 10.847], [9.818, 0.739, 9.963], [3.078, 10.009, 15.003], [8.081, 8.376, 6.741], [1.217, 0.791, 8.078], [10.286, 4.217, 9.805], [1.856, 8.238, 7.259], [4.494, 0.354, 14.89], [0.501, 10.464, 9.248], [8.982, 2.022, 6.46], [10.392, 9.069, 8.711], [5.952, 5.339, 12.08], [5.799, 8.095, 10.148], [8.5, 4.746, 11.688], [2.26, 1.358, 6.976], [3.602, 4.779, 7.245], [3.718, 9.927, 8.469], [7.777, 3.045, 15.237], [2.317, 4.683, 5.053], [8.136, 2.666, 10.098], [5.052, 3.04, 13.89], [7.567, 8.204, 8.301], [1.594, 2.268, 5.827], [10.159, 4.002, 5.216], [4.715, 6.122, 5.324], [6.066, 3.047, 6.13], [2.208, 2.605, 11.294], [3.791, 9.223, 11.237], [0.318, 7.854, 7.735], [0.245, 6.421, 8.508], [1.722, 10.246, 10.293], [8.157, 9.908, 6.2], [4.305, 1.968, 14.873], [4.162, 3.597, 8.187], [10.115, 2.703, 11.866], [7.312, 5.787, 11.368], [7.372, 3.883, 5.605], [3.384, 2.216, 7.788], [7.768, 0.681, 8.342], [3.17, 9.232, 7.092], [5.41, 7.195, 6.334], [4.085, 3.707, 9.81], [7.239, 5.982, 9.784], [7.907, 7.528, 13.665], [5.585, 6.609, 7.849], [2.811, 0.039, 6.199], [4.125, 1.106, 10.405], [9.612, 7.793, 6.614], [8.996, 4.578, 7.49], [4.389, 8.449, 6.402], [5.712, 3.369, 7.701], [5.134, 7.906, 13.04], [4.567, -0.409, 23.141], [5.514, 10.448, 16.113], [6.04, -0.408, 21.756], [3.385, -0.396, 19.491], [3.275, 8.348, 23.513], [8.56, 6.59, 21.562], [1.116, 1.406, 16.141], [4.64, 8.608, 19.102], [0.853, 1.366, 18.207], [8.563, 3.091, 21.563], [9.927, 1.336, 19.741], [4.568, 3.091, 23.144], [7.152, 4.844, 22.048], [2.031, 6.626, 17.955], [0.909, 4.808, 18.086], [6.035, 6.592, 21.754], [0.468, 1.341, 23.564], [0.468, 8.342, 23.567], [7.761, 10.095, 15.618], [10.006, 4.892, 19.64], [8.881, 3.103, 19.502], [10.161, 3.077, 17.869], [2.177, 4.876, 19.84], [3.314, -0.408, 21.556], [5.715, 8.34, 23.569], [2.174, 8.328, 19.896], [9.819, 3.091, 23.144], [7.472, 1.682, 16.139], [1.901, 4.846, 22.042], [7.386, 1.29, 19.851], [4.583, 4.453, 14.545], [7.437, 4.909, 19.988], [1.905, 1.343, 22.041], [0.784, 6.594, 21.751], [7.68, 8.225, 16.453], [7.155, 1.341, 22.049], [4.631, 4.835, 19.763], [2.164, 1.384, 19.906], [6.322, 8.161, 18.083], [8.849, 6.527, 19.485], [6.039, 3.092, 21.757], [7.359, 8.244, 19.803], [1.904, 8.344, 22.04], [0.788, -0.407, 21.75], [0.466, 4.843, 23.567], [5.713, 4.843, 23.57], [3.103, 6.854, 13.976], [6.282, 1.504, 17.975], [9.817, 6.592, 23.144], [8.566, -0.415, 21.564], [9.897, 6.46, 17.517], [10.104, -0.331, 17.894], [7.383, 3.177, 18.229], [8.77, -0.371, 19.42], [3.312, 3.094, 21.56], [9.822, -0.411, 23.143], [8.526, 4.844, 23.518], [8.528, 1.344, 23.519], [0.873, 8.445, 18.043], [3.272, 4.848, 23.513], [7.276, -0.364, 17.93], [9.274, 3.038, 14.7], [7.153, 8.342, 22.047], [3.308, 6.601, 21.558], [0.787, 3.094, 21.752], [3.276, 1.344, 23.512], [4.564, 6.594, 23.142], [5.716, 1.341, 23.57], [3.475, 6.596, 19.366], [4.636, 1.148, 19.151], [8.526, 8.341, 23.52], [3.549, 3.083, 19.366], [5.014, 6.095, 13.618], [1.151, 1.422, 13.567], [8.36, 6.287, 16.115], [4.992, 6.497, 17.881], [6.139, 9.366, 11.722], [4.958, 3.194, 17.796], [2.162, 3.13, 17.961], [9.554, -0.14, 15.108], [9.904, 8.27, 19.527], [1.125, 6.773, 14.715], [0.95, 8.441, 16.028], [4.924, 10.392, 13.394], [7.416, 6.324, 17.968], [1.0, -0.259, 14.831], [0.907, 4.865, 15.982], [6.886, 6.556, 14.544], [6.089, 4.777, 18.348], [0.681, 3.062, 15.118], [9.324, 6.982, 14.408], [3.364, 8.817, 13.171], [1.355, 8.808, 13.407], [7.559, 9.099, 13.834], [2.129, -0.397, 17.967]]}, "run_times": ["melt and quench of 2 cells with the learned potential PET-MAD, 64 runs (167 atoms): 2,305 to 6,877 s each on 4 vCPUs (AMD EPYC, Intel Xeon).", "r²SCAN relaxation, 128 runs (167 atoms): 154 to 1,148 s each on 16 vCPUs (AMD EPYC, Intel Xeon).", "HSE06 single point, 4 runs (167 atoms): 559 to 958 s each on 16 vCPUs (AMD EPYC, Intel Xeon)."]}